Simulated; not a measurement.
{"formula": "TaRu3", "space_group": "Pnma", "property": "electric field gradients and quadrupole couplings", "method": {"name": "r²SCAN", "program": "dft", "known_error": "In our tests on 74 crystals, 83 quadrupole couplings of various elements lay typically 10% from the measured ones, and within 25% four times in five, though small ones can be far off."}, "notes": ["The gradients are for atoms at rest. Vzz is the tensor's principal value of largest size. A coupling is the size of eQVzz/h, for the isotope's tabulated quadrupole moment Q (Stone, IAEA, INDC(NDS)-0833, 2021). A site's number counts its element's sites in the structure's order.", "Spin–orbit coupling is left out, which can move the gradients at and beside Ta. In our tests it moved some heavy elements' by next to nothing, and Bi's in Bi₂Se₃ by over half."], "caution": "Some of these results are doubtful; see the notes after them.", "values": {"sites": {"Ta": {"Vzz_1e21_V_per_m2": -1.29, "asymmetry": 0.8, "isotope": "181Ta", "quadrupole_coupling_size_MHz": 98.5, "highest_NQR_line_MHz": 19.7}, "Ru1": {"Vzz_1e21_V_per_m2": -3.45, "asymmetry": 0.82, "Vzz_axis": "at 76° to its shortest bond (to Ru)", "isotope": "101Ru", "quadrupole_coupling_size_MHz": 38.4, "highest_NQR_line_MHz": 10.5}, "Ru2": {"Vzz_1e21_V_per_m2": -3.81, "asymmetry": 0.59, "Vzz_axis": "at 46° to its shortest bond (to Ru)", "isotope": "101Ru", "quadrupole_coupling_size_MHz": 42.4, "highest_NQR_line_MHz": 12.0}}}, "structure": {"cell": {"a": 4.839, "b": 8.797, "c": 5.477}, "sites": [["Ta", "4c", 0.0826, 0.25, 0.108], ["Ru", "4c", 0.087, 0.25, 0.6128], ["Ru", "8d", 0.2336, 0.5064, 0.3678]], "relaxed_in": "r²SCAN", "starting_structure": "a calculated one from the Alexandria database"}, "ground_state": {"method": "r²SCAN", "program": "dft", "energy_above_hull_meV_per_atom": 108, "magnetic_order": "none"}, "notes_on_the_results": {"notes": ["By Löwdin's projections, Ru1's d orbitals hold 7.26 electrons, and dxy + dx²−y² − (dxz + dyz)/2 − dz² is −0.15, with z along the axis of Vzz; Ru2's d orbitals hold 7.25 electrons, and dxy + dx²−y² − (dxz + dyz)/2 − dz² is −0.06, with z along the axis of Vzz. These counts move charge from anions to cations, so they compare only between sites with like neighbours, and to about 0.03 electron. A positive imbalance makes Vzz more positive, but uneven p orbitals, which aren't counted, often outweigh it.", "At Ta, a coarser mesh of k-points may change the gradient by up to a quarter, or by 0.04 × 10²¹ V/m² where it is small.", "Where the asymmetry is near 1, Vzz's sign and axis say little.", "The remaining notes are on the crystal's structure and ground state.", "Another structure of this formula, one from the Materials Project in space group Pm-3m, lies 43 meV per atom below the crystal."]}, "run_times": {"this_property": ["r²SCAN single point with electric field gradients, 2 runs (16 atoms): 10 s (392 k-points) and 29 s (792 k-points) on 16 vCPUs.", "r²SCAN single point (16 atoms, 392 k-points): 18 s on 16 vCPUs (AMD EPYC).", "Together these used 15 vCPU-minutes."]}}